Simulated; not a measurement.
{"formula": "Zr6RuSn2", "space_group": "P-62m", "property": "electric field gradients and quadrupole couplings", "method": {"name": "r²SCAN", "program": "dft", "known_error": "In our tests on 74 crystals, 83 quadrupole couplings of various elements lay typically 10% from the measured ones, and within 25% four times in five, though small ones can be far off."}, "notes": ["The gradients are for atoms at rest. Vzz is the tensor's principal value of largest size. A coupling is the size of eQVzz/h, for the isotope's tabulated quadrupole moment Q (Stone, IAEA, INDC(NDS)-0833, 2021). A site's number counts its element's sites in the structure's order.", "Spin–orbit coupling is left out, which can move the gradients at and beside Sn. In our tests it moved some heavy elements' by next to nothing, and Bi's in Bi₂Se₃ by over half."], "caution": "Some of these results are doubtful; see the notes after them.", "values": {"sites": {"Zr1": {"Vzz_1e21_V_per_m2": -6.06, "asymmetry": 0.9, "isotope": "91Zr", "quadrupole_coupling_size_MHz": 25.8, "highest_NQR_line_MHz": 6.93}, "Zr2": {"Vzz_1e21_V_per_m2": -2.18, "asymmetry": 0.6, "isotope": "91Zr", "quadrupole_coupling_size_MHz": 9.26, "highest_NQR_line_MHz": 2.62}, "Ru": {"Vzz_1e21_V_per_m2": 16.9, "asymmetry": 0.0, "Vzz_axis": "along c", "isotope": "101Ru", "quadrupole_coupling_size_MHz": 188, "highest_NQR_line_MHz": 56.3}, "Sn": {"Vzz_1e21_V_per_m2": 16.6, "asymmetry": 0.0}}}, "structure": {"cell": {"a": 8.068, "c": 3.492}, "sites": [["Zr", "3f", 0.3979, 0, 0], ["Zr", "3g", 0.7512, 0, 0.5], ["Ru", "1a", 0, 0, 0], ["Sn", "2d", "1/3", "2/3", 0.5]], "relaxed_in": "r²SCAN", "starting_structure": "a calculated one from the Alexandria database"}, "ground_state": {"method": "r²SCAN", "program": "dft", "energy_above_hull_meV_per_atom": 29, "magnetic_order": "none"}, "notes_on_the_results": {"notes": ["By Löwdin's projections, Ru's d orbitals hold 7.39 electrons, and dxy + dx²−y² − (dxz + dyz)/2 − dz² is +0.01, with z along the axis of Vzz. These counts move charge from anions to cations, so they compare only between sites with like neighbours, and to about 0.03 electron. A positive imbalance makes Vzz more positive, but uneven p orbitals, which aren't counted, often outweigh it.", "At Zr1, Zr2 and Sn, a coarser mesh of k-points may change the gradient by up to a quarter, or by 0.04 × 10²¹ V/m² where it is small.", "Where the asymmetry is near 1, Vzz's sign and axis say little."]}, "run_times": {"this_property": ["r²SCAN single point with electric field gradients (9 atoms, 2,300 k-points): 20 s on 16 vCPUs (AMD EPYC).", "r²SCAN single point with electric field gradients (9 atoms, 1,152 k-points): 40 s on 4 vCPUs (AMD EPYC).", "r²SCAN single point (9 atoms, 504 k-points): 34 s on 4 vCPUs (AMD EPYC).", "Together these used 10 vCPU-minutes."]}}